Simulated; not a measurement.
{"formula": "KCr5Te8", "space_group": "C2/m", "property": "plasma frequency and Fermi velocity", "method": {"name": "r²SCAN+rVV10", "program": "The DFT code and BoltzTraP2 26.3.1", "known_error": "In our tests on 28 metals, its plasma frequencies missed the measured ones by 13% in the median and were mostly too high, most of all in the magnets Fe and FeSn, at 1.7 and 2.6 times the measured."}, "notes": ["BoltzTraP2 interpolated the bands from 414 irreducible k-points. The sums over the Fermi surface are at 300 K, without spin–orbit coupling. The plasma frequency is Drude's, unscreened. All electrons are taken to have one mean free path λ, which isn't calculated. Correlations that make electrons heavier are left out.", "These are the figures of the magnetic order that is given, and can change much with that order.", "The remaining notes are on the crystal's structure and ground state.", "r²SCAN+rVV10 can give a metal moments that are too large, or that the real one lacks, and can choose the wrong order.", "r²SCAN's large moments on Cr made several metals' volumes over 5% too large in our tests."], "structure": {"cell": {"a": 20.416, "b": 3.983, "c": 9.587, "beta": 104.84}, "sites": [["K", "2a", 0, 0, 0], ["Cr", "2d", 0, 0.5, 0.5], ["Cr", "4i", 0.158, 0, 0.4792], ["Cr", "4i", 0.2043, 0, 0.8319], ["Te", "4i", 0.0738, 0, 0.6585], ["Te", "4i", 0.2616, 0, 0.3436], ["Te", "4i", 0.3307, 0, 0.0078], ["Te", "4i", 0.4149, 0, 0.6795]], "relaxed_in": "r²SCAN+rVV10", "starting_structure": "a calculated one from the Materials Project"}, "values": {"plasma_frequency_eV": 0.94, "rms_fermi_velocity_1e5_m_per_s": 1.86, "resistivity_times_mean_free_path_1e-16_ohm_m2": 114, "lowest_plasma_frequency_eV": 0.68, "highest_plasma_frequency_eV": 1.12, "resistivity_times_mean_free_path_along_best_axis_1e-16_ohm_m2": 86.8, "resistivity_times_mean_free_path_along_worst_axis_1e-16_ohm_m2": 220, "spin_polarisation_of_current_percent": 99}, "ground_state": {"method": "r²SCAN+rVV10", "program": "dft", "energy_above_hull_meV_per_atom": 0, "magnetic_order": "ferromagnetic"}, "notes_on_the_results": {"notes": ["The plasma frequency is 1.12 eV along b, 0.97 at 18° from [101] and 0.68 at 23° from [10−1], with a root mean square of 0.94.", "The resistivity times λ is 86.8 × 10⁻¹⁶ Ω m² along b, 98.6 at 22° from [101] and 220 at 18° from [10−1], with a harmonic mean of 114.", "The mean plasma frequency is 0.94 eV for the majority spin and 0.06 eV for the minority spin, which add in squares. In these sums the two spins have 0.26 and 0.00 states per eV and atom. With one relaxation time, the current's spin polarisation is 99%, in favour of the majority spin."]}, "run_times": {"this_property": ["r²SCAN+rVV10 single point with band energies, 5 runs (14 atoms, 320 k-points, spin-polarised): from 56 s (bands at 60 k-points) to 1.9 min (bands at 414 k-points) on 16 vCPUs (AMD EPYC), summing to 7.5 min.", "BoltzTraP2, band interpolation and Boltzmann transport, 3 runs (14 atoms): from 3 s (9 bands, 60 irreducible k-points) to 3 s (10 bands, 414 irreducible k-points) on 4 vCPUs (AMD EPYC), summing to 9 s.", "Together these used 2.0 vCPU-hours."]}}